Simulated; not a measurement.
{"formula": "Pa2Ru6P", "space_group": "Fm-3m", "property": "plasma frequency and Fermi velocity", "method": {"name": "r²SCAN", "program": "The DFT code and BoltzTraP2 26.3.1", "known_error": "In our tests on 28 metals, its plasma frequencies missed the measured ones by 13% in the median and were mostly too high, most of all in the magnets Fe and FeSn, at 1.7 and 2.6 times the measured."}, "notes": ["BoltzTraP2 interpolated the bands from 145 irreducible k-points. The sums over the Fermi surface are at 300 K, without spin–orbit coupling. The plasma frequency is Drude's, unscreened. All electrons are taken to have one mean free path λ, which isn't calculated. Correlations that make electrons heavier are left out.", "In reality an actinide's 5f bands are much changed by spin–orbit coupling and by correlation, which are left out, so these figures are only a rough guide wherever those bands reach the Fermi level.", "The remaining notes are on the crystal's structure and ground state.", "Few compounds of Pa have been made, so a missing competing phase is likelier than usual.", "DFT can miss strong correlation in the 5f bands of protactinium, so the real states at the Fermi level may be quite different."], "structure": {"cell": {"a": 8.35}, "sites": [["Pa", "8c", 0.25, 0.25, 0.25], ["Ru", "24e", 0.2647, 0, 0], ["P", "4a", 0, 0, 0]], "relaxed_in": "r²SCAN", "starting_structure": "a calculated one from the Alexandria database"}, "values": {"plasma_frequency_eV": 4.87, "rms_fermi_velocity_1e5_m_per_s": 5.55, "resistivity_times_mean_free_path_1e-16_ohm_m2": 11.9}, "ground_state": {"method": "r²SCAN", "program": "dft", "energy_above_hull_meV_per_atom": 0, "magnetic_order": "none"}, "notes_on_the_results": {"notes": ["On their own k-mesh, these sums have 0.48 states per eV and atom at the Fermi level."]}, "run_times": {"this_property": ["r²SCAN single point with band energies, 3 runs (9 atoms, 7×7×7 k-mesh): from 10 s (bands at 29 k-points) to 15 s (bands at 145 k-points) on 4 vCPUs (Intel Xeon), summing to 39 s.", "r²SCAN single point with band energies, 2 runs (9 atoms, 7×7×7 k-mesh, bands at 320 k-points): 12 to 16 s each on 16 vCPUs (Intel Xeon).", "BoltzTraP2, band interpolation and Boltzmann transport, 3 runs (9 atoms, 9 bands): from 7 s (56 irreducible k-points) to 10 s (145 irreducible k-points) on 4 vCPUs (AMD EPYC), summing to 27 s.", "Together these used 12 vCPU-minutes."]}}